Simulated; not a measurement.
{"formula": "C10H12N8S2Zn", "space_group": "C2/c", "property": "relaxed structure and formation energy", "method": {"name": "r²SCAN+rVV10", "program": "dft", "known_error": "On molecular and organic crystals with hydrogen in our tests, none with a Hubbard U, it put 14 formation energies 0.1 eV per atom below their measured enthalpies, and made volumes 5% too small, on average. Its competing phases and elements may have used one too. Put on one zero, their energies agreed within 0.13 meV per atom in nine of ten, but about one magnetic run in fifty ended in another state."}, "notes": ["The hull is built from a list of measured and predicted phases of these elements, in the same method. Most of those were relaxed by a learned potential and then loosely by DFT, which in a few left the potential's cell as it was.", "The formation energy leaves out zero-point energy, which matters with so much hydrogen.", "An organic compound can lie far above the hull and still keep, since its bonds change only over high barriers.", "The groups are judged by their atoms' distances, and leave out bonds to metals.", "A label such as C1 counts that element's sites, in the structure's order.", "The formation energy is relative to hcp Zn, graphite, N₂ molecules, H₂ molecules and orthorhombic S₈.", "Our list of phases has no other structure of this formula, so none was compared.", "The gap in r²SCAN+rVV10 is typically 20 to 30% too narrow, by our tests."], "caution": "Some of these results are doubtful; see the notes after them.", "structure": {"cell": {"a": 14.038, "b": 5.654, "c": 19.77, "beta": 102.55}, "sites": [["Zn", "4e", 0, 0.2312, 0.25], ["C", "8f", 0.0808, 0.042, 0.6398], ["C", "8f", 0.0907, 0.4219, 0.8571], ["C", "8f", 0.1731, 0.4254, 0.7786], ["C", "8f", 0.1729, 0.0717, 0.9233], ["C", "8f", 0.24, 0.3587, 0.02], ["N", "8f", 0.0512, 0.0661, 0.1818], ["N", "8f", 0.1003, 0.4594, 0.3007], ["N", "8f", 0.1546, 0.245, 0.8676], ["N", "8f", 0.2082, 0.245, 0.8183], ["H", "8f", 0.0382, 0.4557, 0.8886], ["H", "8f", 0.1066, 0.059, 0.9435], ["H", "8f", 0.1856, 0.0965, 0.3998], ["H", "8f", 0.1998, 0.5219, 0.2335], ["H", "8f", 0.1767, 0.3287, 0.0429], ["H", "8f", 0.2234, 0.5102, 0.9849], ["S", "8f", 0.1183, 0.1972, 0.5826]], "relaxed_in": "r²SCAN+rVV10", "before_relaxation": {"source": "a measured one from the Crystallography Open Database", "space_group": "C2/c", "cell": {"a": 15.195, "b": 5.826, "c": 18.804, "beta": 100.89}, "sites": [["Zn", "4e", 0, 0.2365, 0.25], ["C", "8f", 0.0769, 0.047, 0.638], ["C", "8f", 0.0897, 0.4153, 0.8572], ["C", "8f", 0.1681, 0.4635, 0.7771], ["C", "8f", 0.1762, 0.0835, 0.9212], ["C", "8f", 0.2424, 0.354, 0.022], ["N", "8f", 0.049, 0.0641, 0.1786], ["N", "8f", 0.0954, 0.4526, 0.3006], ["N", "8f", 0.1549, 0.2629, 0.866], ["N", "8f", 0.2066, 0.2918, 0.8153], ["H", "8f", 0.0465, 0.4284, 0.886], ["H", "8f", 0.1252, 0.0625, 0.9447], ["H", "8f", 0.1882, 0.0586, 0.3979], ["H", "8f", 0.1886, 0.477, 0.2373], ["H", "8f", 0.1926, 0.3225, 0.0462], ["H", "8f", 0.2275, 0.4833, 0.9895], ["S", "8f", 0.1125, 0.2139, 0.5813]]}}, "values": {"formation_energy_eV_per_atom": -0.048, "energy_above_hull_meV_per_atom": 212, "cohesive_energy_eV_per_atom": 4.63, "band_gap_eV": 4.24, "gap_is_direct": true, "least_direct_gap_eV": 4.24, "density_g_per_cm3": 1.62, "volume_Å3_per_atom": 11.6, "magnetic_order": "none", "covalent_groups_of_non_metals_per_formula_unit": {"CNS": 2, "C8H12N6": 1}, "dimensions_of_bonding": 1, "is_polar": false, "nearest_neighbours_Å": {"C–H": 1.08, "C–N": 1.18, "C–S": 1.61, "Zn–N": 1.9}, "neighbours": {"Zn": "4 N (2 at 1.90 and 2 at 2.01 Å) [ZnN₄ tetrahedron, angles 100 to 121°]", "C1": "1 N at 1.18 Å and 1 S at 1.61 Å (N–C–S 178°)", "C2 and C3": "1 H at 1.08 Å and 2 N at 1.31 to 1.36 Å (N–C–N 109 to 113°)", "C4": "2 H at 1.09 Å (109° apart), 1 N at 1.45 Å and 1 C at 1.52 Å (N–C–C 111°)", "C5": "2 H at 1.09 Å (108° apart) and 2 C at 1.52 Å (C–C–C 112°)", "N1": "1 C at 1.18 Å and 1 Zn at 1.90 Å (C–N–Zn 178°)", "N2": "2 C at 1.33 and 1.36 Å (104° apart) and 1 Zn at 2.01 Å", "N3": "2 C at 1.33 and 1.45 Å and 1 N at 1.35 Å", "N4": "1 C at 1.31 Å and 1 N at 1.35 Å (C–N–N 104°)", "H1, H2, H3, H4, H5 and H6": "1 C at 1.08 to 1.09 Å", "S": "1 C at 1.61 Å"}, "lowest_mixture_of_other_formulas": [{"formula": "C3H6N6", "space_group": "P2_1/c", "share_of_atoms": 0.505, "formation_energy_eV_per_atom": -0.23}, {"formula": "C", "share_of_atoms": 0.202}, {"formula": "(NH4)2S", "space_group": "Fm-3m", "share_of_atoms": 0.194, "formation_energy_eV_per_atom": -0.377, "structure_is_from": "OQMD"}, {"formula": "ZnS", "space_group": "F-43m", "share_of_atoms": 0.061, "formation_energy_eV_per_atom": -0.973, "structure_is_from": "the Materials Project"}, {"formula": "(NH4)2S5", "space_group": "P2_1/c", "share_of_atoms": 0.038, "formation_energy_eV_per_atom": -0.3, "structure_is_from": "the Materials Project"}], "energy_above_that_mixture_meV_per_atom": 212}, "measured": ["Measured at 298 K: a = 15.195 Å, b = 5.826 Å, c = 18.804 Å and β = 100.89° (Acta Crystallographica E, 2007; COD 2216188). The relaxed volume is 6.3% smaller. In the measured cell, the relaxed fractional coordinates put the farthest atom 0.33 Å from its measured place. One C atom's nearest N in the measured crystal lies at 1.14 Å, and in the relaxed one those two lie 1.18 Å apart. Either the calculation or the measurement may be at fault, since published coordinates are often much less sure than the cell."], "notes_on_the_results": {"notes": ["DFT reaches this structure both by itself and after a learned potential has taken the relaxation's first steps. No distortion of lower symmetry was looked for, except any that an order of spins or orbitals brings, so the crystal may be unstable against one.", "Its volume ends 6% smaller and its cell's a ends 8% shorter than in the measured structure from which it began. The calculation leaves out thermal and zero-point expansion.", "The strongest bonds, judged by their lengths, form chains, and the shortest contact between those is N–H at 2.36 Å. Between atoms other than H it is C–C at 3.24 Å.", "No moments survive from a start with parallel spins.", "The band gap is direct, at the zone-boundary point k = (0.5, 0.5, −0.5). Here k is in the reciprocal axes of the conventional cell."]}, "run_times": {"relaxation_and_ground_state": ["The learned potential PET-MAD, first guess at the structure, which DFT may not use (66 atoms): 29 s on 4 vCPUs (AMD EPYC).", "r²SCAN+rVV10 single point, 2 runs (66 atoms, 15 k-points, spin-polarised): 17 s each on 16 vCPUs (AMD EPYC).", "r²SCAN+rVV10 relaxation, 5 runs (66 atoms): from 16 s (15 k-points, 2 steps) to 64 s (15 k-points, 16 steps) on 16 vCPUs (AMD EPYC), summing to 3.0 min.", "r²SCAN+rVV10 single point with band energies, 2 runs (66 atoms, 15 k-points): 13 s (bands at 19 k-points) and 33 s (bands at 53 k-points) on 16 vCPUs (AMD EPYC).", "Together these used 72 vCPU-minutes."]}}